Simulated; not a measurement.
{"formula": "Y3PdGa3Si2", "space_group": "P-62m", "property": "Bader charges", "method": {"name": "r²SCAN, with Bader's analysis of the density", "program": "our DFT code", "known_error": "In our tests on over 100 crystals, our DFT code's and VASP's mean charges of an element differed by 0.01 e in the median, and by about 0.3 e at most, in perchlorates, where our DFT code's match a calculation with all the electrons."}, "notes": ["A Bader charge is not an oxidation state: in a salt it's usually smaller, and in an alloy it also counts how the atoms share the space.", "Our own script averages the atoms' charges, and gives any maximum of the density on a bond between two like atoms of a non-metal or metalloid to those atoms.", "Electrons between the atoms, as in an electride, count as an atom's unless the density has a maximum there."], "structure": {"cell": {"a": 6.889, "c": 4.225}, "sites": [["Y", "3f", 0.415, 0, 0], ["Pd", "1a", 0, 0, 0], ["Ga", "3g", 0.7589, 0, 0.5], ["Si", "2d", "1/3", "2/3", 0.5]], "relaxed_in": "r²SCAN", "starting_structure": "a calculated one from the Alexandria database"}, "values": {"mean_charges_e": {"Y": 1.59, "Pd": -1.19, "Ga": -0.2, "Si": -1.49}, "mean_basin_volumes_Å3": {"Y": 15.6, "Pd": 21.7, "Ga": 18.4, "Si": 24.9}}, "ground_state": {"method": "r²SCAN", "program": "our DFT code", "energy_above_hull_meV_per_atom": 84, "magnetic_order": "none"}, "run_times": {"this_property": ["Our DFT code, r²SCAN single point with Bader charges (9 atoms, 588 k-points): 22 s on 4 vCPUs (AMD EPYC)."]}}